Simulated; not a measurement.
{"formula": "Ca2Cu[B(OH)4]2(OH)4", "space_group": "P-1", "property": "relaxed structure and formation energy", "method": {"name": "r²SCAN", "program": "dft", "known_error": "On oxides and halides in our tests, it missed measured formation enthalpies by 0.07 eV per atom and volumes by 1% on average. Its competing phases and elements may have used any of our builds. Put on one zero, their energies agreed within 0.13 meV per atom in nine of ten, but about one magnetic run in fifty ended in another state."}, "notes": ["The hull is built from a list of measured and predicted phases of these elements, in the same method. Most of those were relaxed by a learned potential and then loosely by DFT, which in a few left the potential's cell as it was.", "In our tests the cohesive energies of 22 transition metals missed by 0.4 eV per atom on average, and a compound carries its elements' errors in proportion.", "The formation energy leaves out zero-point energy, which matters with so much hydrogen.", "A label such as Ca1 counts that element's sites, in the structure's order.", "r²SCAN can choose the wrong magnetic order, or give one to a crystal that really has none."], "caution": "Some of these results are doubtful; see the notes after them.", "structure": {"cell": {"a": 5.615, "b": 7.95, "c": 11.436, "alpha": 83.86, "beta": 88.14, "gamma": 70.13}, "sites": [["Ca", "2i", 0.222, 0.2567, 0.4962], ["Ca", "2i", 0.2338, 0.2588, 0.9956], ["Cu", "2i", 0.0067, 0.5016, 0.7474], ["H", "2i", 0.0454, 0.1294, 0.7734], ["H", "2i", 0.0451, 0.1263, 0.2718], ["H", "2i", 0.2002, 0.669, 0.8672], ["H", "2i", 0.2231, 0.6626, 0.3629], ["H", "2i", 0.1888, 0.8848, 0.0675], ["H", "2i", 0.1936, 0.8864, 0.5664], ["H", "2i", 0.2836, 0.5537, 0.1056], ["H", "2i", 0.305, 0.5498, 0.6014], ["H", "2i", 0.4228, 0.3356, 0.2787], ["H", "2i", 0.4536, 0.4651, 0.7736], ["H", "2i", 0.473, 0.2259, 0.7325], ["H", "2i", 0.4987, 0.9468, 0.768], ["B", "2i", 0.248, 0.9079, 0.8892], ["B", "2i", 0.2556, 0.9069, 0.3877], ["O", "2i", 0.0922, 0.7938, 0.8745], ["O", "2i", 0.0927, 0.094, 0.3549], ["O", "2i", 0.096, 0.0972, 0.856], ["O", "2i", 0.113, 0.7866, 0.3691], ["O", "2i", 0.1356, 0.5202, 0.0976], ["O", "2i", 0.1541, 0.5194, 0.593], ["O", "2i", 0.3259, 0.4276, 0.3286], ["O", "2i", 0.3213, 0.8983, 0.0134], ["O", "2i", 0.3335, 0.4341, 0.8271], ["O", "2i", 0.325, 0.9005, 0.5119], ["O", "2i", 0.4837, 0.8479, 0.8233], ["O", "2i", 0.4984, 0.8612, 0.3246]], "relaxed_in": "r²SCAN", "before_relaxation": {"source": "a measured one from the Crystallography Open Database", "space_group": "P-1", "cell": {"a": 5.65, "b": 7.989, "c": 11.538, "alpha": 83.71, "beta": 88.48, "gamma": 70.32}, "sites": [["Ca", "2i", 0.2202, 0.2581, 0.4961], ["Ca", "2i", 0.2316, 0.26, 0.996], ["Cu", "2i", 0.0048, 0.5014, 0.7482], ["H", "2i", 0.056, 0.138, 0.7908], ["H", "2i", 0.058, 0.133, 0.2894], ["H", "2i", 0.184, 0.688, 0.8727], ["H", "2i", 0.204, 0.685, 0.3701], ["H", "2i", 0.205, 0.886, 0.0553], ["H", "2i", 0.209, 0.885, 0.5542], ["H", "2i", 0.273, 0.539, 0.109], ["H", "2i", 0.292, 0.536, 0.606], ["H", "2i", 0.412, 0.3601, 0.2872], ["H", "2i", 0.4365, 0.4488, 0.7822], ["H", "2i", 0.4794, 0.197, 0.725], ["H", "2i", 0.4937, 0.9192, 0.7743], ["B", "2i", 0.2487, 0.9078, 0.8901], ["B", "2i", 0.2561, 0.9062, 0.3891], ["O", "2i", 0.0922, 0.7952, 0.8756], ["O", "2i", 0.0955, 0.0927, 0.3559], ["O", "2i", 0.0994, 0.0965, 0.8564], ["O", "2i", 0.1129, 0.7869, 0.3711], ["O", "2i", 0.1366, 0.5198, 0.0982], ["O", "2i", 0.1524, 0.518, 0.5952], ["O", "2i", 0.3216, 0.4297, 0.3303], ["O", "2i", 0.3236, 0.898, 0.0133], ["O", "2i", 0.3266, 0.4347, 0.8295], ["O", "2i", 0.3275, 0.9, 0.5121], ["O", "2i", 0.483, 0.8468, 0.8255], ["O", "2i", 0.4968, 0.8609, 0.327]]}}, "values": {"formation_energy_eV_per_atom": -1.661, "energy_above_hull_meV_per_atom": 0, "cohesive_energy_eV_per_atom": 4.51, "band_gap_eV": 1.77, "gap_is_direct": false, "least_direct_gap_eV": 2.79, "density_g_per_cm3": 2.57, "volume_Å3_per_atom": 8.23, "magnetic_order": "ferromagnetic", "kind_of_order_is_decided_in_this_method": false, "net_moment_μB_per_formula_unit": 1.0, "dimensions_of_bonding": 3, "is_polar": false, "nearest_neighbours_Å": {"H–O": 0.96, "B–O": 1.46, "Cu–O": 1.94, "Ca–O": 2.38}, "neighbours": {"Ca1 and Ca2": "8 O at 2.38 to 2.72 Å", "Cu": "4 O (2 at 1.94, 1 at 1.95 and 1 at 1.96 Å) [CuO₄ square, angles 86 to 93°]", "H1, H2, H3, H4, H5, H6, H9, H11 and H12": "1 O at 0.97 to 0.98 Å, facing 1 O at 1.77 to 1.99 Å (O–H···O 160 to 175°)", "H7 and H8": "1 O at 0.96 to 0.97 Å, facing 1 O at 2.32 to 2.34 Å (O–H···O 162 to 164°)", "H10": "1 O at 0.97 Å, facing 1 O at 2.01 Å (O–H···O 170°)", "B1 and B2": "4 O at 1.46 to 1.48 Å", "O1, O2, O3, O4, O11 and O12": "1 H at 0.97 to 0.98 Å, 1 B at 1.46 to 1.48 Å and 1 Ca at 2.44 to 2.54 Å", "O5 and O6": "1 H at 0.96 to 0.97 Å, 1 Cu at 1.94 Å and 2 Ca at 2.38 to 2.42 Å", "O7 and O9": "1 H at 0.97 to 0.98 Å, 1 Cu at 1.95 to 1.96 Å and 1 Ca at 2.40 to 2.42 Å", "O8": "1 H at 0.98 Å, 1 B at 1.48 Å and 2 Ca at 2.39 and 2.72 Å", "O10": "1 H at 0.98 Å, 1 B at 1.48 Å and 2 Ca at 2.43 and 2.68 Å"}, "shortest_distances_of_other_pairs_Å": {"Ca–B": 3.04, "Ca–Cu": 3.24, "Ca–Ca": 3.83}, "lowest_mixture_of_other_formulas": [{"formula": "H2O", "space_group": "Cmc2_1", "share_of_atoms": 0.517, "formation_energy_eV_per_atom": -1.045, "structure_is_from": "the Materials Project"}, {"formula": "CaBO2(OH)", "space_group": "P2_1/c", "share_of_atoms": 0.414, "formation_energy_eV_per_atom": -2.575, "structure_is_from": "the Materials Project"}, {"formula": "CuO", "space_group": "C2/c", "share_of_atoms": 0.069, "formation_energy_eV_per_atom": -0.771, "structure_is_from": "the Materials Project"}], "energy_above_that_mixture_meV_per_atom": -2}, "measured": ["Measured at 298 K: a = 5.650 Å, b = 7.989 Å, c = 11.538 Å, α = 83.71°, β = 88.48° and γ = 70.32° (Yamamoto et al., Physical Review Materials, 2021; COD 1565024). The relaxed volume is 2.1% smaller. In the measured cell, the relaxed fractional coordinates put every atom but H within 0.05 Å of its measured place, and every H within 0.25 Å. A measured place of H is often rough, above all where it was found with X-rays, which hardly see H and put it too near the atom that it is bonded to.", "Measured on Ca2Cu(B(OH)4)2(OH)4 (henmilite, P-1): density 2.52 g/cm³ (calculated from X-ray cell).", "Measured on Ca2Cu(OH)4(B(OH)4)2 (henmilite, P-1): density 2.53 g/cm³.", "Measured: volume 8.40 Å³/atom (298 K, diffraction)."], "notes_on_the_results": {"notes": ["DFT reaches this structure both by itself and after a learned potential has taken the relaxation's first steps. No distortion of lower symmetry was looked for, except any that an order of spins or orbitals brings, so the crystal may be unstable against one.", "Another state ties with parallel spins, which are shown by convention.", "The lowest orders that were compared lie within 1 meV per magnetic atom of each other, so in this method the crystal would order only below about 10 K, if at all, unless other pairs of spins couple more strongly.", "Through its 8 O, each Ca shares edges with 2 Ca, 1 Cu and 2 B, and corners with 1 Cu and 1 B. Through its 4 O, Cu shares edges with 2 Ca, and corners with 2 Ca. Through its 4 O, each B shares edges with 2 Ca, and a corner with 1 Ca.", "The formation energy is relative to fcc Ca, fcc Cu, H₂ molecules, α-rhombohedral B and O₂ molecules.", "Another structure of this formula, a measured one (COD 9001028) in space group P-1 too but with its atoms arranged differently, lies 7 meV per atom above the crystal.", "The relaxed crystal is itself among the listed phases, and the Materials Project or the COD lists a sample in its space group.", "The magnetic order is undecided, since the lowest states are too close to rank with confidence.", "The gap depends on the order: in r²SCAN and on the same k-points, another state, with opposed spins and no net moment, has a gap that is 0.20 eV wider.", "The band gap runs from the top of the valence bands at Γ in the majority spin to the bottom of the conduction bands at the zone-boundary point k = (0.5, 0, 0) in the other. The least direct gap within one spin lies at the zone-boundary point k = (0.5, 0, 0). Here k is in the reciprocal axes of the conventional cell.", "Without a U, the gap in r²SCAN of a compound with moments on an open d shell can be several times too narrow."]}, "run_times": {"relaxation_and_ground_state": ["The learned potential PET-MAD, first guess at the structure, which DFT may not use (58 atoms): 21 s on 4 vCPUs (Intel Xeon).", "r²SCAN single point, 28 runs: from 6 s (58 atoms, 18 k-points, light settings) to 2.1 min (58 atoms, 96 k-points, spin-polarised) on 16 vCPUs, summing to 14 min.", "r²SCAN relaxation, 2 runs (58 atoms, spin-polarised): 41 s (18 k-points, 7 steps) and 71 s (24 k-points, 6 steps) on 16 vCPUs (Intel Xeon).", "r²SCAN single point with band energies, 2 runs (58 atoms, 96 k-points, spin-polarised): 1.9 min (bands at 30 k-points) and 2.8 min (bands at 109 k-points) on 16 vCPUs (Intel Xeon).", "Together these used 5.6 vCPU-hours."]}}